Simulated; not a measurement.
{"formula": "SrBiO2(NO3)", "space_group": "Cm", "property": "lattice thermal conductivity", "of": {"temperature_K": 300}, "method": {"name": "the phonons' Boltzmann equation with three-phonon, four-phonon and isotope scattering, and wave-like tunnelling between branches, on forces from r²SCAN", "program": "The DFT code, phono3py 4.13 and FourPhonon 1.3, with our own scripts for the force constants", "known_error": "In our tests near 300 K, some in PBEsol, crystals that were too anharmonic for this method or had imaginary modes came out at 0.3 to 4 times the measured value."}, "notes": ["The crystal is taken as perfectly ordered, and any mixing of its elements on one kind of site, as in a solid solution, would usually lower the conductivity, and greatly if their masses differ widely.", "An element's sites are numbered in the order in which the structure lists them.", "Wavevectors q are in the reciprocal axes of the conventional cell.", "The vibrations are calculated without spin–orbit coupling, which can shift them with such heavy atoms."], "caution": "Some of these results are doubtful; see the notes after them.", "values": {"conductivity_W_per_m_K": null}, "structure": {"cell": {"a": 5.688, "b": 14.469, "c": 5.83, "beta": 89.49}, "sites": [["Sr", "4b", 0, 0.1569, 0], ["Bi", "4b", -0.0013, 0.3187, 0.5029], ["N", "2a", 0.4791, 0, 0.9708], ["N", "2a", 0.9818, 0, 0.4744], ["O", "2a", 0.2828, 0, 0.8747], ["O", "2a", 1.0501, 0, 0.2674], ["O", "4b", 0.075, 0.4246, 1.0183], ["O", "4b", 0.2474, 0.2484, 0.2722], ["O", "4b", 0.2476, 0.2493, 0.7328], ["O", "4b", 0.4477, 0.4249, 0.5736]], "relaxed_in": "r²SCAN", "starting_structure": "a calculated one from the Materials Project"}, "ground_state": {"method": "r²SCAN", "program": "dft", "energy_above_hull_meV_per_atom": 0, "magnetic_order": "none"}, "notes_on_the_results": {"notes": ["The conductivity isn't settled, since the calculation gives its phonons a mean width of 48.5% of their frequencies, counting none as over 100%, which is too wide for the method, whose limit is 8%. That width may be the method's error, since the crystal has stiff bonds, with phonons up to 1484 cm⁻¹, and where such bonds swing, as in a molecular ion, this method can overstate four-phonon scattering. Without four-phonon scattering, whose calculated rates are unsure once they are so high, the mean width would be 5.4%. The fitted force constants give no imaginary phonon.", "The solution itself came to 1.44 W/(m K), as a mean over directions. That and the figures below may be far off, and count as no values. In our tests, crystals that were too anharmonic mostly came out at 0.4 to 0.9 times their measured conductivities, but CuI at 4 times. The force constants were fitted to the forces in 142 randomly displaced supercells, with Born charges found by perturbation theory with r²SCAN.", "By direction, the solution came to 1.84 W/(m K) along a, 1.44 along b and 1.06 along c.", "The heat capacity is 2.00 MJ/(m³ K). In displacements as large as classical thermal motion's, the cubic forces are 14% of the harmonic ones. The strongest bonds set that figure, which says little of a loosely held atom. Over all the modes, most of which carry little heat, the phonons' widths are on average 48.5% of their frequencies, and would be 5.4% without four-phonon scattering. Four-phonon collisions make 13% of the scattering of those that carry the heat.", "Half of the heat is carried by phonons below 346 cm⁻¹, and nine tenths below 475, in a spectrum that reaches 1484 and whose widest gap runs from 1091 to 1360. Half is carried by free paths of over 1.9 nm, in modes that hold 2.9% of the heat capacity. Half is carried by phonons that are faster than 3.4 km/s, and half by those that live longer than 0.50 ps. These medians follow whichever modes still carry the heat, so more scattering can raise them.", "By frequency, in steps of 50 cm⁻¹ from zero, the shares of the heat are 6, 1, 1, 1, 3, 12, 29, 24, 9 and 12%, with 4% above 500. By branch, counted from the lowest at each wavevector, the first 6 carry 1, 3, 2, 0, 0 and 0%, and the other 42 together 93%.", "These are the 8 modes with the largest shares of the heat on this mesh of 486 wavevectors, each with its number of equivalent wavevectors, its frequency, speed and lifetime, and their joint share: branch 29 at q = (1/9, 2/3, 0), ×4, 351 cm⁻¹, 9.5 km/s, 0.63 ps, 1.4%; branch 29 at q = (1/9, 1/3, 1/9), ×4, 358 cm⁻¹, 8.6 km/s, 0.56 ps, 1.0%; branch 28 at q = (1/9, 1/3, 2/9), ×4, 343 cm⁻¹, 7.8 km/s, 0.63 ps, 0.9%; branch 29 at q = (1/9, 2/3, 1/9), ×4, 346 cm⁻¹, 7.5 km/s, 0.66 ps, 0.9%; branch 28 at q = (1/9, 2/3, 2/9), ×4, 338 cm⁻¹, 7.2 km/s, 0.61 ps, 0.8%; branch 3 at q = (0, 1/3, 0), ×2, 25 cm⁻¹, 3.1 km/s, 2.7 ps, 0.7%; branch 28 at q = (1/9, 2/3, −1/9), ×4, 341 cm⁻¹, 7.3 km/s, 0.55 ps, 0.7%; branch 28 at q = (1/9, 1/3, 1/3), ×4, 334 cm⁻¹, 7.0 km/s, 0.57 ps, 0.7%. The modes nearest Γ also stand for the longer waves that the mesh misses, so their shares, and those of the lowest frequencies, depend on the mesh.", "It would be 37% higher without four-phonon scattering, the same with one isotope of each element, and 1% lower by relaxation times, which treat every collision as resisting the flow. The rise without four-phonon scattering is more than those collisions' share suggests, partly since it rests on modes with little other scattering, which are sampled coarsely. Tunnelling between modes gives 62% of it, or 0.90 W/(m K), which is left out of the shares of the heat above. In grains of 100 nm, whose walls scatter every phonon, it is 1.43 W/(m K), or 99% as much. That includes 0.90 W/(m K) of tunnelling, which was calculated again with the walls' scattering added to the modes' widths. Of the heat in those grains, tunnelling aside, half is carried below 346 cm⁻¹ and nine tenths below 475, and the lowest three branches carry 6%. With tunnelling, the conductivity within such a grain is 1.81 W/(m K) along a, 1.43 along b and 1.05 along c. Tunnelling isn't calculated again for the mean values without four-phonon scattering and with one isotope of each element, but is held at 0.90 W/(m K).", "By the fitted force constants, the lowest optical mode at Γ is 60 cm⁻¹, with 89% of its kinetic energy on O (66% on O6 and 20% on O3); and the lowest mode of the waves that double the cell, at q = (0, 0, 1/2), is 28 cm⁻¹, with 47% of its kinetic energy on Bi, 41% on O (28% on O6) and 11% on Sr. Under 40 cm⁻¹ the fit can be off by tens of cm⁻¹, and can hide a weak instability. A mode can be low because its atoms are heavy, so these shares needn't show which atom is held most loosely.", "At 300 K its phonons are strongly damped. Heat then also shifts their frequencies, which is left out, and can change the value by a third or more. The widths and the four-phonon share may be too high, and the conductivity too low, since the crystal has stiff bonds, with phonons up to 1484 cm⁻¹, and where such bonds swing, as in a molecular ion, this method can overstate four-phonon scattering.", "A separate calculation of its harmonic spectrum, by frozen waves, found no imaginary mode at its own wavevectors.", "The remaining notes are on the crystal's structure and ground state.", "The crystal's relaxation moved far from the starting structure.", "Learned potentials relaxed some other structures of this formula and put them higher, and DFT didn't calculate them, so one may still be lower.", "Without spin–orbit coupling, a wide gap in r²SCAN of an oxide of Bi is typically within about 10% of the measured edge of absorption."]}, "run_times": {"this_property": ["Drawing of randomly displaced supercells: 3 s on 4 vCPUs (Intel Xeon).", "r²SCAN single point, 92 runs: from 7 s (48 atoms, 2×2×2 k-mesh) to 21 s (80 atoms, 9 k-points) on 16 vCPUs, summing to 20 min.", "r²SCAN single point, 54 runs: from 15 s (64 atoms, 2 k-points) to 28 s (64 atoms, 4 k-points) on 4 vCPUs (AMD EPYC), summing to 19 min.", "r²SCAN DFPT permittivity and Born charges with their ground state (16 atoms, 72 k-points, further k-points of its own for the field's response): 27 s on 16 vCPUs (AMD EPYC).", "phono3py and FourPhonon, phonon Boltzmann transport with three-phonon scattering and randomly sampled four-phonon processes, after a fit of force constants to given forces (16 atoms, 486 three-phonon q-points): 27 min on 16 vCPUs (AMD EPYC).", "Together these used 14 vCPU-hours."]}}